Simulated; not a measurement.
{"formula": "Ca4SbNTe", "space_group": "Cmcm", "property": "relaxed structure and formation energy", "method": {"name": "r²SCAN+rVV10", "program": "dft", "known_error": "On compounds with a large volume per atom in our tests, it missed measured formation enthalpies by 0.06 eV per atom and volumes by 1.7% on average. Its competing phases and elements may have used any of our builds. Put on one zero, their energies agreed within 0.13 meV per atom in nine of ten, but about one magnetic run in fifty ended in another state."}, "notes": ["A learned potential took the relaxation's first steps, and DFT finished it. No distortion of lower symmetry was looked for, except any that an order of spins or orbitals brings, so the crystal may be unstable against one.", "The values with spin–orbit coupling rest on a further run, with no atom moved. All the others leave it out.", "The hull is built from a list of measured and predicted phases of these elements, in the same method. Most of those were relaxed by a learned potential and then loosely by DFT, which in a few left the potential's cell as it was.", "A label such as Ca1 counts that element's sites, in the structure's order.", "The formation energy is relative to fcc Ca, rhombohedral Sb, N₂ molecules and trigonal Te.", "Our list of phases has no other structure of this formula, so none was compared.", "Without spin–orbit coupling, a narrow gap in r²SCAN+rVV10 of a compound of Sb, Te, Hg or Tl can be too wide as well as too narrow.", "With spin–orbit coupling a gap in r²SCAN+rVV10 is usually too narrow, so it needn't be nearer the real one than the gap without."], "structure": {"cell": {"a": 6.736, "b": 15.875, "c": 6.74}, "sites": [["Ca", "4c", 0, 0.0919, 0.25], ["Ca", "4c", 0, 0.403, 0.25], ["Ca", "8d", 0.25, 0.25, 0], ["Sb", "4c", 0, 0.8916, 0.25], ["N", "4c", 0, 0.2513, 0.25], ["Te", "4c", 0, 0.606, 0.25]], "relaxed_in": "r²SCAN+rVV10", "before_relaxation": {"source": "a calculated one from the Alexandria database", "space_group": "Cmcm", "cell": {"a": 6.801, "b": 16.007, "c": 6.806}, "sites": [["Ca", "4c", 0, 0.0923, 0.25], ["Ca", "4c", 0, 0.4025, 0.25], ["Ca", "8d", 0.25, 0.25, 0], ["Sb", "4c", 0, 0.8919, 0.25], ["N", "4c", 0, 0.2514, 0.25], ["Te", "4c", 0, 0.6059, 0.25]]}}, "values": {"formation_energy_eV_per_atom": -1.476, "energy_above_hull_meV_per_atom": 26, "cohesive_energy_eV_per_atom": 4.18, "band_gap_eV": 0.97, "gap_is_direct": false, "least_direct_gap_eV": 1.31, "density_g_per_cm3": 3.9, "volume_Å3_per_atom": 25.74, "magnetic_order": "none", "formation_energy_with_spin_orbit_eV_per_atom": -1.473, "band_gap_with_spin_orbit_eV": 0.85, "least_direct_gap_with_spin_orbit_eV": 1.22, "dimensions_of_bonding": 3, "is_polar": false, "nearest_neighbours_Å": {"Ca–N": 2.38, "Ca–Sb": 3.18, "Ca–Te": 3.22}, "neighbours": {"Ca1": "1 N at 2.53 Å, 3 Sb (1 at 3.18 and 2 at 3.38 Å) and 2 Te at 3.38 Å", "Ca2": "1 N at 2.41 Å, 3 Te (1 at 3.22 and 2 at 3.37 Å) and 2 Sb at 3.37 Å", "Ca3": "2 N at 2.38 Å (180° apart), 2 Sb at 3.28 Å and 2 Te at 3.30 Å", "Sb": "9 Ca at 3.18 to 3.38 Å", "N": "6 Ca (4 at 2.38, 1 at 2.41 and 1 at 2.53 Å) [NCa₆ octahedron]", "Te": "9 Ca at 3.22 to 3.38 Å"}, "shortest_distances_of_other_pairs_Å": {"Ca–Ca": 3.37}, "lowest_mixture_of_other_formulas": [{"formula": "Ca3SbN", "space_group": "Pm-3m", "share_of_atoms": 0.714, "formation_energy_eV_per_atom": -1.332, "structure_is_from": "the Materials Project"}, {"formula": "CaTe", "space_group": "Fm-3m", "share_of_atoms": 0.286, "formation_energy_eV_per_atom": -1.927, "structure_is_from": "the Materials Project"}], "energy_above_that_mixture_meV_per_atom": 26}, "notes_on_the_results": {"notes": ["Through its 1 N and 2 Te, Ca1 shares edges with 4 Ca, and corners with 13 Ca (Ca–Te/N–Ca 86 to 180°). Through its 1 N and 3 Te, Ca2 shares edges with 6 Ca, and corners with 17 Ca (Ca–Te/N–Ca 86 to 180°). Through its 2 N and 2 Te, Ca3 shares edges with 8 Ca, and corners with 10 Ca (Ca–N/Te–Ca 92 to 179°). That count leaves out Sb.", "No moments survive from a start with parallel spins.", "The band gap is indirect, from Γ to the zone-boundary point k = (0, 1, 0). The least direct gap lies at a point near k = (0, 0.47, 0). Here k is in the reciprocal axes of the conventional cell."]}, "run_times": {"relaxation_and_ground_state": ["The learned potential PET-MAD, first guess at the structure, which DFT may not use (14 atoms): 16 s on 4 vCPUs (AMD EPYC).", "r²SCAN+rVV10 single point, 3 runs (14 atoms): from 10 s (36 k-points) to 19 s (36 k-points, spin-polarised) on 4 vCPUs (AMD EPYC), summing to 47 s.", "r²SCAN+rVV10 relaxation (14 atoms, 75 k-points, 5 steps): 11 s on 16 vCPUs (AMD EPYC).", "r²SCAN+rVV10 single point with band energies, 2 runs (14 atoms, 72 k-points): 9 s (bands at 16 k-points) and 15 s (bands at 82 k-points) on 16 vCPUs (AMD EPYC).", "r²SCAN+rVV10 single point with band energies (14 atoms, 72 k-points, bands at 7 k-points): 18 s on 4 vCPUs (AMD EPYC).", "r²SCAN+rVV10+SOC single point with band energies, 2 runs (14 atoms, 36 k-points): 14 s (bands at 11 k-points) and 20 s (with a search for the band edges over many further k-points) on 16 vCPUs (AMD EPYC).", "Together these used 24 vCPU-minutes."]}}